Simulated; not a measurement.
{"formula": "BaAlSn2", "space_group": "Cmcm", "property": "electric field gradients and quadrupole couplings", "method": {"name": "r²SCAN", "program": "dft", "known_error": "In our tests on 74 crystals, 83 quadrupole couplings of various elements lay typically 10% from the measured ones, and within 25% four times in five, though small ones can be far off."}, "notes": ["The gradients are for atoms at rest. Vzz is the tensor's principal value of largest size. A coupling is the size of eQVzz/h, for the isotope's tabulated quadrupole moment Q (Stone, IAEA, INDC(NDS)-0833, 2021). A site's number counts its element's sites in the structure's order.", "Spin–orbit coupling is left out, which can move the gradients at and beside Sn. In our tests it moved some heavy elements' by next to nothing, and Bi's in Bi₂Se₃ by over half."], "caution": "Some of these results are doubtful; see the notes after them.", "structure": {"cell": {"a": 5.19, "b": 18.678, "c": 5.04}, "sites": [["Ba", "4c", 0, 0.104, 0.25], ["Al", "4c", 0, 0.3175, 0.25], ["Sn", "4c", 0, 0.4622, 0.25], ["Sn", "4c", 0, 0.7502, 0.25]], "relaxed_in": "r²SCAN", "starting_structure": "a calculated one from the Alexandria database"}, "values": {"sites": {"Ba": {"Vzz_1e21_V_per_m2": 0.86, "asymmetry": 0.97, "isotope": "137Ba", "quadrupole_coupling_size_MHz": 4.9, "highest_NQR_line_MHz": 2.81}, "Al": {"Vzz_1e21_V_per_m2": 0.66, "asymmetry": 0.9, "Vzz_axis": "along a", "isotope": "27Al", "quadrupole_coupling_size_MHz": 2.33, "highest_NQR_line_MHz": 0.628}, "Sn1": {"Vzz_1e21_V_per_m2": 18.9, "asymmetry": 0.58}, "Sn2": {"Vzz_1e21_V_per_m2": -14.1, "asymmetry": 0.28}}}, "ground_state": {"method": "r²SCAN", "program": "dft", "energy_above_hull_meV_per_atom": 47, "magnetic_order": "none"}, "notes_on_the_results": {"notes": ["At Al, a coarser mesh of k-points changes the gradient by 9%.", "By Löwdin's projections, Al's p orbital along the axis of Vzz holds 0.70 electrons, and the two across it 0.71 each on average. These counts move charge from anions to cations, so they compare only between sites with like neighbours, and to about 0.03 electron. In our tests an imbalance of under 0.2 electron followed the gradient poorly.", "At Ba, Sn1 and Sn2, a coarser mesh of k-points may change the gradient by up to a quarter, or by 0.04 × 10²¹ V/m² where it is small.", "Where the asymmetry is near 1, Vzz's sign and axis say little."]}, "run_times": {"this_property": ["r²SCAN single point with electric field gradients, 2 runs (8 atoms): 10 s (792 k-points) and 20 s (1,728 k-points) on 16 vCPUs (AMD EPYC).", "r²SCAN single point (8 atoms, 384 k-points): 29 s on 4 vCPUs (AMD EPYC).", "Together these used 9.9 vCPU-minutes."]}}